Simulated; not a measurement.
{"formula": "ZrCuGa", "space_group": "P6_3/mmc", "property": "electric field gradients and quadrupole couplings", "method": {"name": "r²SCAN", "program": "dft", "known_error": "In our tests on 74 crystals, 83 quadrupole couplings of various elements lay typically 10% from the measured ones, and within 25% four times in five, though small ones can be far off."}, "notes": ["The gradients are for atoms at rest. Vzz is the tensor's principal value of largest size. A coupling is the size of eQVzz/h, for the isotope's tabulated quadrupole moment Q (Stone, IAEA, INDC(NDS)-0833, 2021).", "The remaining notes are on the crystal's structure and ground state.", "A crystal with this formula and space group has been made, but this one began from another, predicted structure, and needn't have the same arrangement of atoms."], "caution": "Some of these results are doubtful; see the notes after them.", "values": {"sites": {"Zr": {"Vzz_1e21_V_per_m2": -3.21, "asymmetry": 0.0, "isotope": "91Zr", "quadrupole_coupling_size_MHz": 13.6, "highest_NQR_line_MHz": 4.09}, "Cu": {"Vzz_1e21_V_per_m2": -6.37, "asymmetry": 0.0, "Vzz_axis": "along c (towards a neighbouring Zr)", "isotope": "63Cu", "quadrupole_coupling_size_MHz": 33.9, "highest_NQR_line_MHz": 16.9}, "Ga": {"Vzz_1e21_V_per_m2": 4.41, "asymmetry": 0.0, "isotope": "69Ga", "quadrupole_coupling_size_MHz": 18.2, "highest_NQR_line_MHz": 9.12}}}, "structure": {"cell": {"a": 4.461, "c": 5.637}, "sites": [["Zr", "2c", "1/3", "2/3", 0.25], ["Cu", "2d", "1/3", "2/3", 0.75], ["Ga", "2a", 0, 0, 0]], "relaxed_in": "r²SCAN", "starting_structure": "a calculated one from the Alexandria database"}, "ground_state": {"method": "r²SCAN", "program": "dft", "energy_above_hull_meV_per_atom": 115, "magnetic_order": "none"}, "notes_on_the_results": {"notes": ["By Löwdin's projections, Cu's d orbitals hold 9.64 electrons, and dxy + dx²−y² − (dxz + dyz)/2 − dz² is −0.06, with z along the axis of Vzz. These counts move charge from anions to cations, so they compare only between sites with like neighbours, and to about 0.03 electron. A positive imbalance makes Vzz more positive, but uneven p orbitals, which aren't counted, often outweigh it.", "At Zr and Ga, a coarser mesh of k-points may change the gradient by up to a quarter, or by 0.04 × 10²¹ V/m² where it is small.", "The remaining notes are on the crystal's structure and ground state.", "The crystal lies 115 meV per atom above another structure of this formula, one built by analogy with a form of ZrAuGa, in space group P-6m2."]}, "run_times": {"this_property": ["r²SCAN single point with electric field gradients, 2 runs (6 atoms): 21 s (2,156 k-points) and 42 s (4,860 k-points) on 4 vCPUs (Intel Xeon).", "r²SCAN single point (6 atoms, 1,089 k-points): 20 s on 4 vCPUs (Intel Xeon).", "Together these used 5.5 vCPU-minutes."]}}